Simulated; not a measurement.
{"formula": "SrPd2In2", "space_group": "I4/mmm", "property": "plasma frequency and Fermi velocity", "method": {"name": "r²SCAN", "program": "The DFT code and BoltzTraP2 26.3.1", "known_error": "In our tests on 28 metals, its plasma frequencies missed the measured ones by 13% in the median and were mostly too high, most of all in the magnets Fe and FeSn, at 1.7 and 2.6 times the measured."}, "notes": ["BoltzTraP2 interpolated the bands from 572 irreducible k-points. The sums over the Fermi surface are at 300 K, without spin–orbit coupling. The plasma frequency is Drude's, unscreened. All electrons are taken to have one mean free path λ, which isn't calculated. Correlations that make electrons heavier are left out."], "caution": "The crystal's structure or ground state is in some doubt; see the notes after the results.", "structure": {"cell": {"a": 4.692, "c": 21.404}, "sites": [["Sr", "4e", 0, 0, 0.1319], ["Pd", "4d", 0, 0.5, 0.25], ["Pd", "4e", 0, 0, 0.4332], ["In", "4c", 0, 0.5, 0], ["In", "4e", 0, 0, 0.3097]], "relaxed_in": "r²SCAN", "starting_structure": "a calculated one from the Alexandria database"}, "values": {"plasma_frequency_eV": 4.94, "rms_fermi_velocity_1e5_m_per_s": 7.32, "resistivity_times_mean_free_path_1e-16_ohm_m2": 15.3, "lowest_plasma_frequency_eV": 1.93, "highest_plasma_frequency_eV": 5.89, "resistivity_times_mean_free_path_along_best_axis_1e-16_ohm_m2": 10.8, "resistivity_times_mean_free_path_along_worst_axis_1e-16_ohm_m2": 87.7}, "ground_state": {"method": "r²SCAN", "program": "dft", "energy_above_hull_meV_per_atom": 37, "magnetic_order": "none"}, "notes_on_the_results": {"notes": ["The plasma frequency is 5.89 eV in the ab plane and 1.93 along c, with a root mean square of 4.94. On their own k-mesh, these sums have 0.41 states per eV and atom at the Fermi level.", "The resistivity times λ is 10.8 × 10⁻¹⁶ Ω m² in the ab plane and 87.7 along c, with a harmonic mean of 15.3.", "The remaining notes are on the crystal's structure and ground state.", "Another structure of this formula, one from Alexandria in space group P4/nmm, lies 13 meV per atom below the crystal."]}, "run_times": {"this_property": ["r²SCAN single point with band energies (10 atoms, 243 k-points, bands at 46 k-points): 29 s on 4 vCPUs (Intel Xeon).", "r²SCAN single point with band energies, 6 runs (10 atoms, 243 k-points): from 7 s (bands at 108 k-points) to 37 s (bands at 572 k-points) on 16 vCPUs, summing to 2.2 min.", "BoltzTraP2, band interpolation and Boltzmann transport, 4 runs (10 atoms, 10 bands): from 8 s (46 irreducible k-points) to 13 s (572 irreducible k-points) on 4 vCPUs (AMD EPYC), summing to 37 s.", "Together these used 40 vCPU-minutes."]}}